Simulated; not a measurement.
{"material": "A free film of cubic (Fm-3m) ZrO2 with (100) faces, 2 layers of cations thick, at its crystal's own lattice, bare", "series": ["A free film of ZrO2 with faces that come from the fluorite cube's {100}, 2 layers of cations thick, at its crystal's own lattice, bare. What changes is the phase and its face.", "A free film of cubic (Fm-3m) ZrO2 with (100) faces, at its crystal's own lattice, bare. What changes is the thickness.", "A free film of a compound in the phase cubic (Fm-3m) with (100) faces, 2 layers of cations thick, at its crystal's own lattice, bare. What changes is the compound."], "method": "Plane-wave PAW DFT in VASP 6.6.1, with static nuclei and a 600 eV cutoff, on a neutral periodic film of Zr4O8 with 14 Å of vacuum and a dipole correction. It was cut from the crystal's r²SCAN+rVV10 structure (indexed on a cell of 5.080, 5.080 and 5.080 Å at 90.0°, 90.0° and 90.0°), with a face of 5.080 × 5.080 Å at 90.0°. Energies are on a 2×2 k-mesh that is shifted off Γ. Levels are on a 2×2 one with Γ, which can miss a band's edge, and so are HSE06's energies, as differences from r²SCAN+rVV10's. One-shot HSE06 is HSE06's energy and levels on r²SCAN+rVV10's orbitals, without self-consistency. There is no vibrational energy, substrate or electrode. The learned potential PET-MAD, with an electrostatic term of ours, relaxed 176 arrangements of a face on 1 cut between the layers of cations, with the inside held, and then 66 whole films. It also relaxed 5 starts made from the forms that like films take at another thickness or strain, in a smaller cell or in a like compound. With steps from PET-MAD, r²SCAN+rVV10 relaxed 6 structures, and this is the lowest that keeps the phase. The others ended -3.25, -5.31, -5.31, -5.31 and -5.32 eV from it. One that only DFT keeps may have little or no barrier against leaving its phase. No larger cell was searched, and no other phase unless this film or a like one fell into it. It was held to the symmetry that it was cut with. The other functionals' values are single points on that structure and on its crystal's. By our own marks, a film keeps its phase if at most a twentieth of its middle layers' bonds break, as few are new, and as vectors they lie within 0.11 Å of the crystal's on average. A bond that moves by over 1.2 Å counts as broken.", "known_errors": ["r²SCAN+rVV10's bare surface energies, as means over Wulff shapes, against 17 measured on oxides, nearly all by calorimetry on powders: 28% off on average (our mark is 25%), and 7 are too large in size; the changes between them are 79% off (mark 50%), and 37 of 49 go the right way. This missed our marks. The measurements disagree too: monoclinic ZrO2 has 3.45 J/m² by its heat of solution (Radha et al., 2009), and 1.93 by that of adsorbing water (Drazin and Castro, 2015).", "r²SCAN+rVV10's shifts of the outer atoms, against 18 from diffraction on TiO2, Al2O3, MgO and ZnO: 64% off on average (our mark is 40%), and 12 are too large in size; 16 of 18 have the right sign. This missed our marks.", "The crystals' ionisation energies in HSE06, one-shot or self-consistent, against 9 from photoemission on oxides and GaN: 7% off on average (our mark is 10%), and 3 are too large in size; the changes between them are 71% off (mark 50%), and 24 of 27 go the right way. This missed our marks.", "A search with twice the effort, from another seed, found a lower form, by over 0.02 J/m², in 0 of 40 bare films that keep their phase. The largest gain was 0.00 J/m², or 0% of their mean surface energy.", "The records give the forms so found, but a film with no such start may have missed as much.", "In PBEsol, Quantum ESPRESSO's energies for each area differ from VASP's by 1.1% on average, in 82 of our bare films.", "On average over the 319 of our bare ZrO2 films that had both, one-shot HSE06 differs from self-consistent HSE06 by 0.2% in the energy for each area, +0.05 eV (+0.6%) in the ionisation energy and +0.12 eV (+2.4%) in the gap."], "thickness_at_the_crystal's_density_nm": 0.51, "r²SCAN+rVV10_phase": "Of the 16 bonds that its middle has as cut, it has broken 0, and it has made 0 new. As vectors they lie 0.01 Å from the crystal's. The coordination there is 5.9. So it keeps its phase, but only while its symmetry is held. Without its symmetry, the lowest film that was found lies 5.32 eV a cell (1331 meV per cation) lower in r²SCAN+rVV10, at the same lattice. Of the 16 bonds that that one's middle has as cut, it has broken 0, and it has made 0 new. As vectors they lie 0.45 Å from the crystal's. The coordination there is 4.3. So it has left its phase, as it was cut.", "energies": {"about": "The film's energy over that of its crystal, for the area of its two faces, so it's their mean.", "surface_energy_J_per_m2": {"r²SCAN+rVV10": 3.08, "r²SCAN": 2.839, "PBEsol": 2.749, "LDA": 3.082, "one-shot HSE06": 2.781, "HSE06": 2.778, "spread_as_percent_of_the_main_value": 11}, "the_compound's_usual_phase": "monoclinic (P2₁/c)", "the_film's_energy_over_that_phase's_crystal_meV_per_cation": {"r²SCAN+rVV10": 2618.5, "r²SCAN": 2453.7, "PBEsol": 2356.7, "LDA": 2576.6, "one-shot HSE06": 2414.1, "HSE06": 2407.2}, "its_own_crystal's_part_of_that_meV_per_cation": {"r²SCAN+rVV10": 138.1, "r²SCAN": 167.6, "PBEsol": 143.3, "LDA": 94.9, "one-shot HSE06": 174.4, "HSE06": 169.9}}, "r²SCAN+rVV10_stress": {"about": "The film's stress beyond its crystal's, as the mean of its two faces. It's positive where a face would shrink, and x is along the cell's first axis.", "surface_stress_N_per_m": {"xx": 4.94, "yy": 4.94, "xy": 0.02}}, "levels_eV": {"the_top's_vacuum_over_the_bottom's": {"r²SCAN+rVV10": 0.0, "r²SCAN": 0.0, "PBEsol": 0.0, "LDA": 0.0, "HSE06": 0.0}, "about_the_edges": "Against the vacuum beside each face. The film's own edges are its last filled and first empty levels, wherever in the film they lie. The crystal's edges are those of the bulk, placed by the mean potential at the middle layers' cations, so they leave out surface states and confinement.", "the_film's_own_edges": {"r²SCAN+rVV10": {"top": {"ionisation_energy": 7.26, "electron_affinity": 5.96}, "bottom": {"ionisation_energy": 7.26, "electron_affinity": 5.96}, "gap": 1.3}, "one-shot HSE06": {"top": {"ionisation_energy": 8.03, "electron_affinity": 5.55}, "bottom": {"ionisation_energy": 8.03, "electron_affinity": 5.55}, "gap": 2.48}, "HSE06": {"top": {"ionisation_energy": 8.02, "electron_affinity": 5.65}, "bottom": {"ionisation_energy": 8.02, "electron_affinity": 5.65}, "gap": 2.36}}, "the_crystal's_edges": {"r²SCAN+rVV10": {"top": {"ionisation_energy": 8.44, "electron_affinity": 4.59}, "bottom": {"ionisation_energy": 8.44, "electron_affinity": 4.59}, "gap": 3.85}, "one-shot HSE06": {"top": {"ionisation_energy": 9.16, "electron_affinity": 4.1}, "bottom": {"ionisation_energy": 9.16, "electron_affinity": 4.1}, "gap": 5.05}, "HSE06": {"top": {"ionisation_energy": 9.24, "electron_affinity": 4.27}, "bottom": {"ionisation_energy": 9.24, "electron_affinity": 4.27}, "gap": 4.97}}}, "r²SCAN+rVV10_structure": {"about": "Coordinations are Hoppe's effective ones, with their weighted bond lengths. An anion's charge is Bader's, with its hydrogens'. A face's anions are those down to 1.2 Å under its outer layer of cations.", "space_group_within_0.05_A": "P-4m2", "its_cut_leaves_two_like_faces": true, "the_crystal": {"coordination": 8.0, "bond_A": 2.2, "bader_charge_e": 2.71, "anions": ["8 O on 4 cations at 2.20 Å, -1.36 e"]}, "layers_of_cations_from_the_top": {"coordination": [5.9, 5.9], "bond_A": [2.162, 2.162], "bader_charge_e": [2.6, 2.6]}, "spacings_between_them_A": [2.555], "their_changes_from_the_crystal's_percent": [0.6], "each_face's_anions_and_any_foreign_ones_inside": {"top": ["2 O on 2 cations at 2.10 Å, -1.25 e"], "bottom": ["2 O on 2 cations at 2.10 Å, -1.25 e"]}, "cell_A": [[5.08, 0.0, 0.0], [0.0, 5.08, 0.0], [0.0, 0.0, 18.7]], "fractional_positions": {"O": "0.7500 0.2500 0.6263; 0.2500 0.7500 0.6263; 0.2500 0.2500 0.5000; 0.7500 0.7500 0.5000; 0.2500 0.7500 0.5000; 0.7500 0.2500 0.5000; 0.7500 0.2500 0.3737; 0.2500 0.7500 0.3737", "Zr": "0.0000 0.5000 0.5683; 0.5000 0.0000 0.5683; 0.0000 0.0000 0.4317; 0.5000 0.5000 0.4317"}}, "run_times": ["a crystal's r²SCAN+rVV10 relaxation in VASP, with steps from PET-MAD, 2 runs (12 atoms): 330 to 446 s each on 8 vCPUs (Intel Xeon).", "a search of the faces with the learned potential PET-MAD, 2 runs (12 atoms): 96 to 123 s each on 16 vCPUs (AMD EPYC, Intel Xeon).", "a film's r²SCAN+rVV10 relaxation in VASP, with steps from PET-MAD, 7 runs (12 atoms): 132 to 1,630 s each on 8 vCPUs (AMD EPYC, Intel Xeon).", "relaxations with the learned potential PET-MAD (12 atoms): 29 s on 8 vCPUs (AMD EPYC).", "a film's single points in VASP, in r²SCAN+rVV10, r²SCAN, PBEsol and the LDA, with Bader's charges by critic2 (12 atoms): 174 s on 8 vCPUs (Intel Xeon).", "a film's one-shot HSE06 single point in VASP, after one in r²SCAN+rVV10 (12 atoms): 93 s on 16 vCPUs (AMD EPYC).", "a film's HSE06 single point in VASP, after one in r²SCAN+rVV10 (12 atoms): 313 s on 16 vCPUs (AMD EPYC).", "a crystal's single points in VASP, in r²SCAN+rVV10, r²SCAN, PBEsol and the LDA, with Bader's charges by critic2, 2 runs (12 atoms): 178 to 314 s each on 8 vCPUs (AMD EPYC).", "a crystal's one-shot HSE06 single point in VASP, after one in r²SCAN+rVV10, 3 runs (12 atoms): 119 to 197 s each on 8 vCPUs (AMD EPYC).", "a crystal's HSE06 single point in VASP, after one in r²SCAN+rVV10 (12 atoms): 698 s on 16 vCPUs (AMD EPYC).", "a crystal's HSE06 single point in VASP, after one in r²SCAN+rVV10, 2 runs (12 atoms): 572 to 1,148 s each on 32 vCPUs (AMD EPYC, Intel Xeon).", "a crystal's r²SCAN+rVV10 relaxation in VASP, with steps from PET-MAD, 10 runs (12 to 24 atoms): 274 to 1,537 s each on 16 vCPUs (AMD EPYC, Intel Xeon).", "a crystal's single points in VASP, in r²SCAN+rVV10, r²SCAN, PBEsol and the LDA, with Bader's charges by critic2 (12 atoms): 179 s on 16 vCPUs (AMD EPYC)."]}